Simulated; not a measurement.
{"formula": "NiCuSb2", "space_group": "P-3m1", "property": "optical response and colour of a metal", "method": {"name": "r²SCAN", "program": "dft", "known_error": "In our tests on 21 metals, its reflectance near 633 nm missed the measured one by 4 percentage points in the median, but by 19 to 28 in copper, TiN and AuAl₂, and in an earlier test by 38 in VN."}, "notes": ["The spectrum is that of independent particles, without local fields or spin–orbit coupling. The free electrons' damping isn't calculated, but taken as 0.1 eV. The transitions between bands are smeared by 0.1 eV, and their lifetimes, which would smooth peaks and dips, are left out.", "A reflectance is a flat surface's at normal incidence, and the colour is that of its mirror reflection in daylight. They and ε are means over polarisations. The film is free-standing and has that mean ε, and the sunlight is AM1.5G. The sphere is far smaller than the wavelength, and a value for a range is a mean over photon energy.", "r²SCAN puts the filled d bands of Cu too high, so any transitions from them begin too low, in a true metal by some tenths of an eV.", "The lowest plasmon is taken as the first energy at which ε₁ rises through zero with an ε₂ under 2, or under 5 if that zero is sharp. The strongest peak of energy loss can lie far higher. Over 8 eV ε₁ often grazes zero, so the plasmon can be many eV wide, and another zero could have counted. Its energy hasn't been tested against measurement."], "values": {"unscreened_plasma_energy_of_free_electrons_eV": 6.22, "least_unscreened_plasma_energy_over_polarisations_eV": 5.18, "polarisation_of_plasmon_and_onset": "across c", "lowest_plasmon_eV": 16.44, "interband_onset_eV": null, "reflectance_percent": {"450 nm": 57, "550 nm": 66, "633 nm": 72, "650 nm": 72}, "permittivity_at_633_nm": {"ε1": -16, "ε2": 20}, "interband_ε2": {"0.5 eV": 42, "0.75 eV": 37, "1 eV": 49, "1.25 eV": 49, "1.5 eV": 36, "2 eV": 19, "3 eV": 12, "5 eV": 7.8}, "plasmonic_quality_−ε1/ε2_at_633_nm": 0.78, "colour_CIELAB": {"L*": 85, "a*": 2, "b*": 8, "C*": 8}, "sunlight_absorbed_by_an_opaque_piece_percent": 31, "daylight_through_a_10_nm_film_percent": 24, "width_of_hyperbolic_range_eV": 0.0, "absorption_of_a_small_sphere_in_water_um2_per_um3": {"400 to 700 nm": 16, "700 to 1350 nm": 3.1}, "mean_interband_ε2_from_800_to_2500_nm": 43}, "structure": {"cell": {"a": 4.064, "c": 5.109}, "sites": [["Ni", "1a", 0, 0, 0], ["Cu", "1b", 0, 0, 0.5], ["Sb", "2d", "1/3", "2/3", 0.2255]], "relaxed_in": "r²SCAN", "starting_structure": "a measured one from the Crystallography Open Database"}, "ground_state": {"method": "r²SCAN", "program": "dft", "energy_above_hull_meV_per_atom": 14, "magnetic_order": "none"}, "notes_on_the_results": {"notes": ["The free electrons' plasma energy is 6.22 eV (6.7 across c and 5.2 along c). The plasmon is given for light polarised across c, where the crystal conducts best. With the transitions between bands, the lowest plasmon lies at 16.44 eV, where that polarisation's ε₁ rises through zero and ε₂, with the free electrons' part, is 0.57.", "Up to 8 eV, the mean ε₂ of the transitions between bands has a local peak of 51 at 1.1 eV. For light polarised across c, the ε₂ of the transitions between bands is already over 1 at 0.3 eV, the lowest energy that is looked at, so no onset is given. A clear window, in which it stays under 1 just above the plasmon, is looked for only where the plasmon lies under 5 eV.", "At 633 nm, depending on the polarisation, it reflects 73% across c and 68% along c, a contrast of 5 points.", "The absorption of a small sphere of it in water has no strong, clear peak between 0.5 and 5 eV, but rises to 70 μm² per μm³ by 5 eV. The sphere's plasmon needs ε₁ near −3.5 and a small ε₂.", "From 0.82 eV to 1.20 eV, ε₁ is negative for one polarisation and positive for another. But to count as hyperbolic it has to be larger in size than ε₂ in both, and no such range is 0.05 eV wide. Within that stretch it comes nearest at 0.96 eV, where ε is −18 + 53i across c and 9.6 + 48i along c."]}, "run_times": {"this_property": ["r²SCAN single point with independent-particle optics (4 atoms, 972 k-points, 28 empty bands): 7.5 min on 4 vCPUs (AMD EPYC)."]}}